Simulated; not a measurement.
{"formula": "RbNa2NiO2", "space_group": "I4/mmm", "property": "surface energy and band edges", "of": {"face": "(1 1 0)", "termination": "half a plane of Na, with RbNiO2 at 1.63 Å beneath it as cut"}, "method": {"name": "r²SCAN on a slab", "program": "dft"}, "notes": ["The cut leaves half of one plane on each side, and a face that ends in a whole plane can have very different values.", "The cut breaks 12.9 Na–O (2.39 Å) bonds per nm², for the two new faces together.", "The slab is bare and stoichiometric. A learned potential (PET-OMat) chose its cut and starting positions, from which r²SCAN relaxed it.", "The remaining notes are on the crystal's structure and ground state.", "r²SCAN can choose the wrong magnetic order, or give one to a crystal that really has none."], "caution": "Some of these results are doubtful; see the notes after them.", "structure": {"cell": {"a": 4.619, "c": 9.465}, "sites": [["Rb", "2a", 0, 0, 0], ["Na", "4d", 0, 0.5, 0.25], ["Ni", "2b", 0, 0, 0.5], ["O", "4e", 0, 0, 0.3139]], "relaxed_in": "r²SCAN", "starting_structure": "a calculated one from the Materials Project", "slab": {"atoms": 48, "thickness_A": 13.1, "surface_cell": {"a": 5.75, "b": 10.88, "gamma": 81.2}}}, "values": {"surface_energy_J_per_m2": null, "ionisation_energy_eV": null, "electron_affinity_eV": null}, "ground_state": {"method": "r²SCAN", "program": "dft", "energy_above_hull_meV_per_atom": 21, "magnetic_order": "antiferromagnetic", "kind_of_order_is_decided_in_this_method": false}, "notes_on_the_results": {"notes": ["Those differ slightly, which adds to the error of any difference between the runs, and can by itself fail a check.", "The slab, or the cell that it's set against, may not have kept the crystal's state of spins and orbitals, since the slab has under a quarter of that cell's gap. So its figures are unreliable, and none is given as a value.", "The remaining notes are on the crystal's structure and ground state.", "The magnetic order is undecided, since the lowest states are too close to rank with confidence.", "The gap depends on the order: in r²SCAN and on the same k-points, another state, with a net moment of 1.0 μB per formula unit, has a gap that is 0.10 eV narrower.", "In its magnetic order, a distortion strains the crystal by up to 0.3% and shifts atoms by up to 0.03 Å, which is averaged out in the structure that is given.", "Without a U, the gap in r²SCAN of a compound with moments on an open d shell can be several times too narrow."], "on_the_method": {"known_error": "None applies, since it gives no value."}}, "run_times": {"this_property": ["The learned potential PET-OMat, first guess at the structure, which DFT may not use (12 atoms): 7 s on 4 vCPUs (Intel Xeon).", "The learned potential PET-OMat, screening and relaxations of candidate slabs, 4 runs: from 59 s (at most 96 atoms, 1 face) to 10 min (at most 96 atoms, 13 faces) on 16 vCPUs (AMD EPYC), summing to 17 min.", "r²SCAN relaxation in a fixed cell, 7 runs (spin-polarised, cell with vacuum): from 58 s (60 atoms, 9 k-points, 5 steps) to 8.1 min (72 atoms, 28 k-points, 5 steps) on 16 vCPUs, summing to 31 min.", "r²SCAN single point, 9 runs (spin-polarised): from 12 s (12 atoms, 180 k-points) to 9.7 min (72 atoms, 20 k-points, cell with vacuum) on 16 vCPUs, summing to 18 min.", "r²SCAN single point with band energies, 2 runs (spin-polarised, cell with vacuum): 2.5 min (96 atoms, 12 k-points, bands at 14 k-points) and 9.8 min (72 atoms, 20 k-points, bands at 29 k-points) on 16 vCPUs (AMD EPYC).", "r²SCAN single point with band energies, 2 runs (12 atoms, bands at 1 k-point, spin-polarised): 14 s (50 k-points) and 31 s (100 k-points) on 4 vCPUs (Intel Xeon).", "HSE06 single point with band energies, 2 runs (12 atoms, 50 k-points, spin-polarised): 25 s (bands at 2 k-points) and 25 s (bands at 1 k-point) on 16 vCPUs (AMD EPYC).", "HSE06 single point, 2 runs (spin-polarised, cell with vacuum): 4.3 min (60 atoms, 4 k-points) and 6.5 min (48 atoms, 6 k-points) on 16 vCPUs (AMD EPYC).", "r²SCAN single point, with its SCF unconverged (48 atoms, 50 k-points, spin-polarised, cell with vacuum): 29 min on 16 vCPUs (AMD EPYC).", "r²SCAN single point, with its SCF unconverged, 2 runs (72 atoms, 50 k-points, spin-polarised, cell with vacuum): 52 min to 1.7 h each on 32 vCPUs (Intel Xeon).", "r²SCAN single point (48 atoms, 50 k-points, spin-polarised, cell with vacuum): 1.8 h on 32 vCPUs (Intel Xeon).", "r²SCAN single point, out of memory (72 atoms, 50 k-points, spin-polarised, cell with vacuum): 2 s on 32 vCPUs (Intel Xeon).", "Together these used 172 vCPU-hours.", "These runs were for 3 cuts of its faces together."]}}